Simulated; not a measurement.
{"formula": "AgF2", "space_group": "Immm", "property": "magnetic ground state among collinear orders", "method": {"name": "r²SCAN+rVV10", "program": "dft", "known_error": "On insulators without a U in our tests, it told rightly whether a magnet has a net moment or is an antiferromagnet in 124 of 135, missed measured ordered moments by 0.4 μB on average, and gave an order to 9 of 22 that really have none. Its competing phases and elements may have used any of our builds. Put on one zero, their energies agreed within 0.13 meV per atom in nine of ten, but about one magnetic run in fifty ended in another state."}, "notes": ["The moments are spins alone, and a site's is that within a sphere whose radius is about 0.4 of its atom's shortest bond.", "Without a U, the gap in r²SCAN+rVV10 of a compound with moments on an open d shell can be several times too narrow."], "caution": "Some of these results are doubtful; see the notes after them.", "structure": {"cell": {"a": 3.343, "b": 4.47, "c": 5.463}, "sites": [["Ag", "2a", 0, 0, 0], ["F", "4j", 0.5, 0, 0.2395]], "relaxed_in": "r²SCAN+rVV10", "starting_structure": "a calculated one from the Open Quantum Materials Database"}, "values": {"magnetic_order": "antiferromagnetic", "kind_of_order_is_decided_in_this_method": true, "net_moment_μB_per_formula_unit": 0.0, "site_moments_μB": {"Ag": [0.53, -0.53]}, "list_of_orders": [{"order": "spins opposed in all of the Ag–Ag pairs at 3.27 Å, all at 4.48 Å and all at 5.52 Å", "energy_meV_per_magnetic_atom": -8.9}, {"order": "the ground state's order (spins opposed in all of the Ag–Ag pairs at 3.27 Å, none at 4.48 Å and all at 5.52 Å)", "energy_meV_per_magnetic_atom": -8.8}, {"order": "spins opposed in all of the Ag–Ag pairs at 3.27 Å, half at 4.48 Å and half at 5.52 Å", "energy_meV_per_magnetic_atom": -8.0}, {"order": "spins opposed in all of the Ag–Ag pairs at 3.27 Å, all at 4.48 Å and none at 5.52 Å", "energy_meV_per_magnetic_atom": -7.2}, {"order": "parallel spins", "energy_meV_per_magnetic_atom": 0}]}, "ground_state": {"method": "r²SCAN+rVV10", "program": "dft", "energy_above_hull_meV_per_atom": 49}, "notes_on_the_results": {"notes": ["By their coarse meshes of k-points, the list's energies can be several meV off.", "The crystal's relaxation began in space group C2/m with 3 atoms in the primitive cell, and ended within 0.03 Å of the higher symmetry of space group Immm.", "The crystal lies 49 meV per atom above another structure of this formula, a measured one (COD 1509321) in space group Pbca.", "Spins are opposed in all of the Ag–Ag pairs at 3.34 Å and in half at 3.90 Å. The spins form alternating (101) layers, 2.9 Å apart.", "This is the lowest state found from 11 collinear starts. The list's distances and energies, per Ag, are from rougher runs with fewer k-points, on the structure relaxed from parallel spins. With the two compared states relaxed and with the full k-points, this state lies 22 meV per Ag below parallel spins. The list leaves out further states, from −7.1 up.", "This order ends lower than in the list, after a relaxation that strains the crystal by up to 2.1% and shifts atoms by up to 0.04 Å."]}}